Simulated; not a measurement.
{"formula": "ScTiAu4Ga2", "space_group": "P4/mmm", "property": "orbital make-up of the electronic states", "method": {"name": "r²SCAN, with Löwdin's projections of the states", "program": "our DFT code", "known_error": "In our tests on 61 crystals, our DFT code and VASP agreed within 0.05 eV on a centre and 1 point on a share nine times in ten, but another choice of orbitals often changes a share by 10 to 60% of itself, and typically moves a centre by 0.1 eV, or by 0.3 for an early metal's d and 0.7 for a metal's p."}, "notes": ["Our DFT code projects the states on free atoms' orbitals, made orthogonal by Löwdin's method, and our own script averages over energy, so counts and shares are approximate.", "A shell's centre is the mean energy of the middle 80% of its filled states, over all its element's atoms, and its marks are the means around their 10% and 90% points. Its count includes its share of the bonds, so a formally empty shell has one too.", "Energies are from the Fermi level, and states are counted down to −12 eV, or −17 for Sc 3d, Ti 3d, Ga 4s and Ga 4p. A shell may have gaps between its marks, so its centre is a mean and needn't be a level. Weight in a distant band can pull a mark far out, and the centre too.", "Densities of states are of both spins, and are converged to about 5%, except beside narrow peaks and in dips. Those at the Fermi level are averaged over about 0.1 eV, so beside a steep edge they take in its tail.", "The rest of the states lies in shells that aren't named, such as most elements' outer s, or in no orbital, as between the atoms. Most metals' empty p shells aren't projected on, so their neighbours' counts and shares take in part of that weight.", "The d shell of Sc is wide enough to take in part of the neighbours' states, so its weight in the filled states and at the Fermi level can be too high.", "These states are calculated without spin–orbit coupling, which would split Au 5d."], "structure": {"cell": {"a": 4.579, "c": 6.527}, "sites": [["Sc", "1a", 0, 0, 0], ["Ti", "1d", 0.5, 0.5, 0.5], ["Au", "4i", 0, 0.5, 0.2592], ["Ga", "1b", 0, 0, 0.5], ["Ga", "1c", 0.5, 0.5, 0]], "relaxed_in": "r²SCAN", "starting_structure": "a calculated one from the Open Quantum Materials Database"}, "values": {"filled_shells": {"Sc 3d": {"electrons_per_atom": 1.9, "centre_eV": -2.83, "lower_mark_eV": -6.8, "upper_mark_eV": -0.3}, "Ti 3d": {"electrons_per_atom": 2.9, "centre_eV": -2.27, "lower_mark_eV": -6.2, "upper_mark_eV": -0.3}, "Au 5d": {"electrons_per_atom": 9.6, "centre_eV": -5.37, "lower_mark_eV": -6.6, "upper_mark_eV": -3.8}, "Ga 4s": {"electrons_per_atom": 1.3, "centre_eV": -7.1, "lower_mark_eV": -9.6, "upper_mark_eV": -1.9}, "Ga 4p": {"electrons_per_atom": 2.7, "centre_eV": -3.87, "lower_mark_eV": -7.2, "upper_mark_eV": -0.7}}, "states_at_the_fermi_level_per_eV_per_atom": 0.31, "mean_states_per_eV_per_atom_in_ranges_from_the_fermi_level": {"−1.5 to 0 eV": 0.42, "−0.3 to 0 eV": 0.35, "0 to 0.3 eV": 0.31, "0 to 1.5 eV": 0.8}, "shares_at_the_fermi_level_percent": {"Ti 3d": 36, "Sc 3d": 19, "Ga 4p": 19, "Au 5d": 11, "Ga 4s": 3, "the rest": 13}, "states_at_the_fermi_level_per_eV_per_atom_of_its_element": {"Sc 3d": 0.47, "Ti 3d": 0.89, "Au 5d": 0.067, "Ga 4s": 0.034, "Ga 4p": 0.23}}, "ground_state": {"method": "r²SCAN", "program": "our DFT code", "energy_above_hull_meV_per_atom": 82, "magnetic_order": "none"}, "notes_on_the_results": {"notes": ["Within 1.5 eV of the Fermi level the density of states, per eV and atom and averaged over about 0.1 eV, is highest (1.39) at +0.90 eV. Within 1.5 eV of the Fermi level it is lowest (0.31) at +0.10 eV."]}, "run_times": {"this_property": ["Our DFT code, r²SCAN single point with density of states (8 atoms, 384 k-points, 1,960-point k-mesh for the density of states): 63 s on 4 vCPUs (AMD EPYC)."]}}